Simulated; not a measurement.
{"material": "TaB₂ on 3C-SiC(110)", "family": "contacts to silicon carbide", "design": {"semiconductor": "3C-SiC", "face": "(110)", "contact": "TaB2"}, "name": "TaB₂ on 3C-SiC(110)", "semiconductor": "3C-SiC", "semiconductor_face": "(110)", "contact": "TaB2", "contact_structure": "AlB₂ type", "contact_space_group": "P6/mmm", "spin": "none, so any magnetic order is left out", "terminating_element": null, "segregated_element": null, "method": "Periodic cells of alternating semiconductor and contact, each with two interfaces and its own orientation of the contact, which takes the strain. The learned potential PET-MAD chose each cell's endings and arrangement. Our DFT code then relaxed all but the semiconductor's middle in r²SCAN (PAW, 480 eV). A barrier joins r²SCAN's Fermi level to the bulk's HSE06 band edges through the electrostatic potential in that middle, with spin–orbit coupling in the valence edge. It and the interface energy are means of the cell's two interfaces. The interface energy is against the bulk semiconductor and the strained contact, whose strain energy is the learned potential's, at the chemical potentials given, which are in the middle of any range that is left free, and against the pure element for any added atoms. That with no reservoir has each cell at the potentials that favour it least, of those that the two crystals allow. A relaxation has settled once its forces are under 0.12 eV/Å and the next step promises under 0.03 eV, or once they are under 0.35 eV/Å and two steps have gained under 0.03 eV.", "check_against_measurements": {"summary": "This method failed its comparison with measurements on such contacts. Against 8 published barriers of cleanly laid or reacted contacts on bare 6H-SiC, it was 0.39 eV off (root mean square), and 0.18 eV too high on average. Seven more, on oxygen-covered 3C-SiC, were 0.71 eV too low. Over all 15, the difference between two contacts was 0.51 eV off, which is worse than the 0.41 eV of predicting none, and had the right sign in only 12 of 23 pairs that differ by 0.2 eV or more. Most compounds, and interface energies, are unchecked. The calculated gaps are 0.11 to 0.14 eV under the measured ones in Hara's thesis (Kyoto University). So these values are this method's, and aren't known to be a real contact's.", "properties": {}}, "notes": ["with one cell, the barrier is that of the arrangement found, and another search could give a different one", "every interface is clean and at 0 K; the search lets the outer 3 to 4 Å of each crystal mix, which for a reactive metal can take up most or all of the contact, as that may be only 11 Å thick", "the search is short and can miss the lowest arrangement, and the barriers have no image lowering or band bending", "the k-mesh is shifted to leave out the zone's centre, so states at a band's very edge aren't sampled; a negative barrier means that the Fermi level lies in the band, and its size is rough", "VASP supplied the band edges' small steps from the k-mesh to the true extrema, and the spin–orbit shift"], "electron_barrier_eV": 0.73, "hole_barrier_eV": 1.49, "hse06_band_gap_eV": 2.22, "interface_energy_J_per_m2": 2.18, "interface_energy_with_no_reservoir_J_per_m2": 2.34, "values_are": "means over the cells", "cells_without_a_result": 0, "barrier_standard_error_eV": 0.27, "barrier_standard_error_is": "from the 0.27 eV by which such a contact's cells usually scatter", "chemical_potentials_against_the_elements_eV": {"Si": -0.36, "C": -0.36, "Ta": -1.02, "B": -0.51}, "cells": [{"contact_face": "(10-11)", "contact_strains_percent": [2.4, -0.4], "area_angstrom2": 53.6, "formula": "C48B46Si48Ta24", "electron_barrier_eV": 0.73, "hole_barrier_eV": 1.49, "interface_energy_J_per_m2": 2.18, "rough_electron_barriers_at_the_semiconductors_upper_and_lower_faces_from_the_field_in_its_middle_eV": [0.52, 0.94], "k_mesh": [4, 4, 1], "largest_force_eV_per_angstrom": 0.054, "relaxation_settled": true, "thickest_mixed_layer_angstrom": 0.0, "contact_atoms": 70, "contact_atoms_over_3.6_angstrom_from_the_semiconductors": 48, "structure_from_the_learned_potential": {"lattice_angstrom": [[6.157, 0.0, 0.0], [0.0, 8.707, 0.0], [2.31, 2.362, 31.418]], "species": ["B", "B", "B", "B", "Ta", "Ta", "Ta", "Ta", "B", "B", "B", "B", "B", "B", "B", "B", "Ta", "Ta", "Ta", "Ta", "B", "B", "B", "B", "C", "C", "C", "C", "Si", "Si", "Si", "Si", "Si", "Si", "Si", "Si", "C", "C", "C", "C", "Si", "C", "Si", "C", "Si", "C", "Si", "C", "Si", "C", "Si", "C", "Si", "C", "Si", "C", "Si", "C", "Si", "C", "Si", "C", "Si", "C", "Si", "C", "Si", "C", "Si", "C", "Si", "C", "Si", "C", "Si", "C", "Si", "C", "Si", "C", "Si", "C", "Si", "C", "Si", "C", "Si", "C", "Si", "C", "Si", "C", "Si", "C", "Si", "C", "Si", "C", "Si", "C", "Si", "C", "Si", "C", "C", "C", "Si", "Si", "Si", "C", "C", "Si", "Si", "Si", "C", "C", "C", "C", "Si", "Si", "B", "B", "Ta", "Ta", "Ta", "Ta", "B", "B", "B", "B", "B", "B", "B", "B", "Ta", "Ta", "Ta", "Ta", "B", "B", "B", "B", "B", "B", "B", "B", "Ta", "Ta", "Ta", "Ta", "B", "B", "B", "B", "B", "B", "B", "B", "Ta", "Ta", "Ta", "Ta", "B", "B", "B", "B"], "cartesian_positions_angstrom": [[0.763, 3.58, -13.035], [3.841, 3.58, -13.035], [5.388, 7.943, -13.041], [2.31, 7.943, -13.041], [3.874, 6.049, -12.672], [0.796, 6.049, -12.672], [5.356, 1.701, -12.685], [2.278, 1.701, -12.685], [5.386, 4.162, -12.33], [2.308, 4.162, -12.33], [3.843, 8.52, -12.339], [0.765, 8.52, -12.339], [5.444, 5.294, -10.866], [2.366, 5.294, -10.866], [0.711, 0.941, -10.875], [3.789, 0.941, -10.875], [0.71, 3.446, -10.633], [3.788, 3.446, -10.633], [2.365, 7.799, -10.635], [5.443, 7.799, -10.635], [3.938, 5.849, -10.288], [0.859, 5.849, -10.288], [5.295, 1.495, -10.295], [2.216, 1.495, -10.295], [0.292, 3.268, -8.419], [3.371, 3.269, -8.419], [2.784, 7.626, -8.419], [5.863, 7.626, -8.419], [4.322, 6.581, -8.39], [1.244, 6.581, -8.39], [1.833, 2.224, -8.391], [4.912, 2.224, -8.391], [3.122, 4.353, -6.952], [0.044, 4.353, -6.952], [3.035, 0.0, -6.951], [6.113, 0.0, -6.951], [4.623, 5.43, -6.92], [1.544, 5.43, -6.921], [1.533, 1.076, -6.919], [4.612, 1.077, -6.918], [4.634, 6.536, -5.388], [3.062, 3.269, -5.387], [4.602, 2.183, -5.388], [3.095, 7.622, -5.388], [1.556, 6.535, -5.389], [6.141, 3.268, -5.387], [1.523, 2.182, -5.388], [6.174, 7.622, -5.388], [0.0, 0.0, -3.848], [4.618, 5.442, -3.848], [0.0, 4.354, -3.848], [4.618, 1.088, -3.848], [3.079, 0.0, -3.848], [1.539, 5.442, -3.848], [3.079, 4.354, -3.848], [1.539, 1.088, -3.848], [1.539, 2.177, -2.309], [0.0, 7.619, -2.309], [1.539, 6.531, -2.309], [0.0, 3.265, -2.309], [4.618, 2.177, -2.309], [3.079, 7.619, -2.309], [4.618, 6.531, -2.309], [3.079, 3.265, -2.309], [3.079, 4.354, -0.77], [1.539, 1.088, -0.77], [3.079, 0.0, -0.77], [1.539, 5.442, -0.77], [6.157, 4.354, -0.77], [4.618, 1.088, -0.77], [6.157, 0.0, -0.77], [4.618, 5.442, -0.77], [4.618, 6.531, 0.77], [3.079, 3.265, 0.77], [4.618, 2.177, 0.77], [3.079, 7.619, 0.77], [1.539, 6.531, 0.77], [0.0, 3.265, 0.77], [1.539, 2.177, 0.77], [0.0, 7.619, 0.77], [0.0, 0.0, 2.309], [4.618, 5.442, 2.309], [0.0, 4.354, 2.309], [4.618, 1.088, 2.309], [3.079, 0.0, 2.309], [1.539, 5.442, 2.309], [3.079, 4.354, 2.309], [1.539, 1.088, 2.309], [1.539, 2.177, 3.848], [0.0, 7.619, 3.848], [1.539, 6.531, 3.848], [0.0, 3.265, 3.848], [4.618, 2.177, 3.848], [3.079, 7.619, 3.848], [4.618, 6.531, 3.848], [3.079, 3.265, 3.848], [3.079, 4.346, 5.402], [1.539, 1.1, 5.403], [3.079, 0.013, 5.373], [1.539, 5.432, 5.373], [0.0, 4.346, 5.402], [4.618, 1.1, 5.403], [0.0, 0.012, 5.373], [4.618, 5.432, 5.373], [0.0, 7.587, 6.879], [3.079, 7.587, 6.879], [1.54, 6.497, 6.922], [4.618, 6.497, 6.922], [4.618, 2.198, 6.975], [3.078, 3.261, 6.964], [-0.0, 3.26, 6.964], [1.539, 2.198, 6.974], [3.078, -0.018, 8.366], [0.0, -0.018, 8.366], [1.54, 5.415, 8.404], [4.619, 5.415, 8.404], [4.618, 1.132, 8.504], [1.54, 1.132, 8.504], [3.08, 4.382, 8.54], [0.001, 4.382, 8.54], [3.079, 7.81, 10.184], [0.001, 7.81, 10.184], [3.08, 1.504, 10.441], [0.001, 1.504, 10.441], [1.542, 5.967, 10.488], [4.62, 5.967, 10.488], [3.081, 4.001, 10.665], [0.003, 4.001, 10.665], [1.54, 8.344, 10.865], [4.618, 8.344, 10.865], [3.079, 5.172, 12.103], [0.0, 5.172, 12.103], [1.539, 0.844, 12.178], [4.617, 0.844, 12.178], [4.618, 3.316, 12.392], [1.54, 3.316, 12.392], [3.079, 7.642, 12.561], [0.0, 7.642, 12.561], [3.078, 1.41, 12.841], [-0.0, 1.41, 12.841], [1.539, 5.746, 12.856], [4.618, 5.746, 12.856], [-0.002, 2.554, 14.194], [3.077, 2.554, 14.194], [1.539, 6.882, 14.258], [4.618, 6.882, 14.258], [3.078, 5.003, 14.553], [-0.001, 5.003, 14.553], [4.618, 0.65, 14.6], [1.54, 0.65, 14.6], [1.537, 3.113, 14.879], [4.616, 3.113, 14.879], [3.079, 7.454, 14.951], [0.0, 7.454, 14.951], [1.533, 4.231, 16.29], [4.612, 4.231, 16.29], [3.082, 8.589, 16.323], [0.003, 8.589, 16.323], [4.619, 6.687, 16.661], [1.541, 6.687, 16.661], [-0.004, 2.341, 16.635], [3.074, 2.341, 16.635], [3.071, 4.795, 16.992], [-0.008, 4.795, 16.992], [4.623, 0.446, 17.012], [1.544, 0.446, 17.012]]}, "structure_relaxed_in_r2scan": {"lattice_angstrom": [[6.157, 0.0, 0.0], [0.0, 8.707, 0.0], [2.325, 2.403, 31.395]], "species": ["B", "B", "B", "B", "Ta", "Ta", "Ta", "Ta", "B", "B", "B", "B", "B", "B", "B", "B", "Ta", "Ta", "Ta", "Ta", "B", "B", "B", "B", "C", "C", "C", "C", "Si", "Si", "Si", "Si", "Si", "Si", "Si", "Si", "C", "C", "C", "C", "Si", "C", "Si", "C", "Si", "C", "Si", "C", "Si", "C", "Si", "C", "Si", "C", "Si", "C", "Si", "C", "Si", "C", "Si", "C", "Si", "C", "Si", "C", "Si", "C", "Si", "C", "Si", "C", "Si", "C", "Si", "C", "Si", "C", "Si", "C", "Si", "C", "Si", "C", "Si", "C", "Si", "C", "Si", "C", "Si", "C", "Si", "C", "Si", "C", "Si", "C", "Si", "C", "Si", "C", "Si", "C", "C", "C", "Si", "Si", "Si", "C", "C", "Si", "Si", "Si", "C", "C", "C", "C", "Si", "Si", "B", "B", "Ta", "Ta", "Ta", "Ta", "B", "B", "B", "B", "B", "B", "B", "B", "Ta", "Ta", "Ta", "Ta", "B", "B", "B", "B", "B", "B", "B", "B", "Ta", "Ta", "Ta", "Ta", "B", "B", "B", "B", "B", "B", "B", "B", "Ta", "Ta", "Ta", "Ta", "B", "B", "B", "B"], "cartesian_positions_angstrom": [[0.744, 3.55, -13.021], [3.823, 3.55, -13.021], [5.372, 7.908, -13.011], [2.293, 7.908, -13.011], [3.862, 6.03, -12.671], [0.783, 6.03, -12.671], [5.33, 1.682, -12.665], [2.252, 1.682, -12.665], [5.365, 4.128, -12.327], [2.286, 4.128, -12.327], [3.829, 8.495, -12.33], [0.75, 8.495, -12.33], [5.42, 5.256, -10.845], [2.342, 5.256, -10.845], [0.698, 0.908, -10.869], [3.776, 0.908, -10.869], [0.685, 3.438, -10.634], [3.763, 3.438, -10.634], [2.349, 7.777, -10.626], [5.427, 7.777, -10.626], [3.915, 5.82, -10.293], [0.837, 5.82, -10.293], [5.281, 1.464, -10.299], [2.202, 1.464, -10.299], [0.277, 3.246, -8.391], [3.356, 3.246, -8.391], [2.81, 7.61, -8.395], [5.888, 7.609, -8.395], [4.344, 6.591, -8.368], [1.266, 6.591, -8.368], [1.816, 2.235, -8.372], [4.894, 2.235, -8.372], [3.128, 4.354, -6.943], [0.049, 4.354, -6.943], [3.035, 0.004, -6.937], [6.113, 0.004, -6.937], [4.629, 5.428, -6.92], [1.55, 5.428, -6.92], [1.535, 1.074, -6.917], [4.613, 1.073, -6.917], [4.635, 6.536, -5.386], [3.065, 3.27, -5.386], [4.603, 2.183, -5.387], [3.096, 7.621, -5.386], [1.557, 6.536, -5.386], [6.143, 3.269, -5.386], [1.525, 2.184, -5.387], [6.174, 7.621, -5.386], [0.0, 0.0, -3.848], [4.618, 5.442, -3.848], [0.0, 4.354, -3.848], [4.618, 1.088, -3.848], [3.079, 0.0, -3.848], [1.539, 5.442, -3.848], [3.079, 4.354, -3.848], [1.539, 1.088, -3.848], [1.539, 2.177, -2.309], [0.0, 7.619, -2.309], [1.539, 6.531, -2.309], [0.0, 3.265, -2.309], [4.618, 2.177, -2.309], [3.079, 7.619, -2.309], [4.618, 6.531, -2.309], [3.079, 3.265, -2.309], [3.079, 4.354, -0.77], [1.539, 1.088, -0.77], [3.079, 0.0, -0.77], [1.539, 5.442, -0.77], [6.157, 4.354, -0.77], [4.618, 1.088, -0.77], [6.157, 0.0, -0.77], [4.618, 5.442, -0.77], [4.618, 6.531, 0.77], [3.079, 3.265, 0.77], [4.618, 2.177, 0.77], [3.079, 7.619, 0.77], [1.539, 6.531, 0.77], [0.0, 3.265, 0.77], [1.539, 2.177, 0.77], [0.0, 7.619, 0.77], [0.0, 0.0, 2.309], [4.618, 5.442, 2.309], [0.0, 4.354, 2.309], [4.618, 1.088, 2.309], [3.079, 0.0, 2.309], [1.539, 5.442, 2.309], [3.079, 4.354, 2.309], [1.539, 1.088, 2.309], [1.539, 2.177, 3.848], [0.0, 7.619, 3.848], [1.539, 6.531, 3.848], [0.0, 3.265, 3.848], [4.618, 2.177, 3.848], [3.079, 7.619, 3.848], [4.618, 6.531, 3.848], [3.079, 3.265, 3.848], [3.079, 4.347, 5.403], [1.54, 1.098, 5.402], [3.079, 0.013, 5.369], [1.54, 5.434, 5.378], [0.0, 4.347, 5.403], [4.618, 1.098, 5.402], [0.0, 0.013, 5.369], [4.618, 5.434, 5.378], [-0.001, 7.594, 6.883], [3.078, 7.594, 6.883], [1.538, 6.508, 6.914], [4.617, 6.508, 6.914], [4.619, 2.193, 6.969], [3.08, 3.256, 6.971], [0.001, 3.257, 6.971], [1.54, 2.193, 6.969], [3.077, -0.006, 8.351], [-0.001, -0.006, 8.351], [1.539, 5.414, 8.39], [4.618, 5.414, 8.39], [4.616, 1.118, 8.495], [1.538, 1.118, 8.495], [3.078, 4.394, 8.518], [-0.001, 4.394, 8.518], [3.075, 7.807, 10.175], [-0.004, 7.807, 10.175], [3.076, 1.471, 10.45], [-0.003, 1.471, 10.45], [1.536, 5.974, 10.462], [4.615, 5.974, 10.462], [3.072, 4.0, 10.658], [-0.006, 4.0, 10.658], [1.537, 8.331, 10.869], [4.616, 8.331, 10.869], [3.077, 5.184, 12.078], [-0.002, 5.184, 12.078], [1.536, 0.851, 12.166], [4.614, 0.851, 12.166], [4.619, 3.311, 12.372], [1.54, 3.311, 12.372], [3.077, 7.653, 12.555], [-0.001, 7.653, 12.555], [3.076, 1.435, 12.814], [-0.002, 1.435, 12.814], [1.537, 5.753, 12.845], [4.616, 5.753, 12.845], [-0.002, 2.565, 14.174], [3.076, 2.565, 14.174], [1.543, 6.883, 14.237], [4.621, 6.883, 14.237], [3.082, 4.992, 14.547], [0.003, 4.992, 14.547], [4.614, 0.657, 14.572], [1.536, 0.657, 14.572], [1.536, 3.122, 14.877], [4.615, 3.122, 14.877], [3.079, 7.464, 14.944], [0.001, 7.464, 14.944], [1.53, 4.242, 16.268], [4.608, 4.242, 16.268], [3.081, 8.612, 16.286], [0.002, 8.612, 16.286], [4.633, 6.712, 16.637], [1.554, 6.712, 16.637], [-0.024, 2.355, 16.629], [3.055, 2.355, 16.629], [3.07, 4.817, 16.976], [-0.008, 4.817, 16.976], [4.62, 0.466, 16.998], [1.541, 0.466, 16.998]]}}], "notes_on_the_results": {"notes": ["the search could add or remove atoms at the chemical potentials given, as if from a reservoir, and the interface energy includes what that gained; had the two crystals been their only source, with pure elements left over, the same cells would give 2.34 J/m², or less if those elements reacted in turn"]}, "run_times": ["structure search with the learned potential PET-MAD, 3 runs (166 to 208 atoms): 682 to 841 s each on 16 vCPUs (AMD EPYC).", "r²SCAN relaxation in our DFT code (166 atoms): 88 s on 16 vCPUs (AMD EPYC).", "r²SCAN single point in our DFT code (166 atoms): 343 s on 16 vCPUs (Intel Xeon)."]}